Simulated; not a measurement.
{"formula": "Ba6Ca5", "space_group": "Immm", "property": "magnetic moments under pressure", "method": {"name": "r²SCAN, from cells of slightly less and more volume with the shape and atoms relaxed, at 0 K", "program": "dft", "known_error": "In our tests of r²SCAN on three strongly magnetic metals, the net moment's fall with pressure was within 12% of the measured one in two of them, but three times too small in YFe₂, and in 29 crystals whose d ln m/d ln V was 1 or more, another meta-GGA found no magnetic order in half, and typically differed by a factor of two in the rest."}, "caution": "Some of these results are doubtful; see the notes after them.", "structure": {"cell": {"a": 6.695, "b": 11.48, "c": 16.256}, "sites": [["Ba", "4g", 0, 0.311, 0], ["Ba", "8l", 0, 0.1941, 0.3437], ["Ca", "2b", 0, 0.5, 0.5], ["Ca", "4i", 0, 0, 0.1278], ["Ca", "4j", 0.5, 0, 0.2651]], "relaxed_in": "r²SCAN", "starting_structure": "a calculated one from the Alexandria database"}, "values": {"log_moment_slope_with_log_volume": 0.37, "hydrostatic_bulk_modulus_GPa": 10.4}, "ground_state": {"method": "r²SCAN", "program": "dft", "energy_above_hull_meV_per_atom": 61, "magnetic_order": "ferrimagnetic", "kind_of_order_is_decided_in_this_method": false}, "notes_on_the_results": {"notes": ["Those differ slightly, which adds to the error of any difference between the runs, and can by itself fail a check.", "With 2% less and more volume (steps of 0.02 in ln V), and the shape and atoms relaxed, in the same magnetic order, the pressure changes by +0.21 and −0.20 GPa, which is a bulk modulus of 10.4 GPa. Each 1% of volume changes a by 0.33%, b by 0.48% and c by 0.20%.", "The integral of the spin density's size, which is 0.53 μB per atom, changes by −0.80% when squeezed and by +0.70% when stretched, so d ln m/d ln V is 0.37. The net moment changes by +0.001 and −0.001 μB per formula unit.", "Its elastic constants didn't settle whether the structure is mechanically stable, and these results are for it with its symmetry kept.", "The remaining notes are on the crystal's structure and ground state.", "The magnetic order is undecided, since a rougher run with opposed spins, which are slight within the atomic spheres, ended near or below parallel spins and wasn't followed up. DFT often gives a metal weak moments that the real one lacks, so this one's may not be real."]}, "run_times": {"this_property": ["r²SCAN relaxation in a fixed cell, 6 runs (11 atoms, 135 k-points, spin-polarised): from 70 s (1 step) to 14 min (5 steps) on 16 vCPUs, summing to 23 min.", "r²SCAN relaxation in a fixed cell (11 atoms, 135 k-points, spin-polarised, 3 steps): 14 min on 16 vCPUs (Intel Xeon).", "Together these used 10 vCPU-hours."]}}